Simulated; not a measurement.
{"formula": "KCu3Te2", "space_group": "C2/m", "property": "spin–orbit splittings at the band edges", "method": {"name": "r²SCAN with spin–orbit coupling", "program": "dft", "known_error": "In our tests on 11 semiconductors with no atom heavier than tellurium, r²SCAN's split-off energies were typically 5% under the measured ones (in Carrier and Wei, arXiv:cond-mat/0403409), while its gaps are usually too narrow, and its spin splittings have had only one test against measurement (Sakano et al., arXiv:1205.3005)."}, "notes": ["The bands, and so the gap, were made self-consistent with spin–orbit coupling, with no atom moved.", "The crystal has an inversion, which with time reversal keeps every level twofold, so no band's spins are split.", "The remaining notes are on the crystal's structure and ground state.", "r²SCAN puts Cu's and Ag's filled d levels too high, so such a compound's gap is typically 0.6 to 1.1 eV too narrow, and can close."], "values": {"r²SCAN_gap_without_the_coupling_eV": 0.88, "r²SCAN_gap_with_the_coupling_eV": 0.82, "valence_top_at": "Γ", "conduction_bottom_at": "Γ", "valence_spin_splitting_meV": 0, "valence_spin_splitting_coefficient_α_eV_Å": 0, "conduction_spin_splitting_meV": 0, "conduction_spin_splitting_coefficient_α_eV_Å": 0}, "structure": {"cell": {"a": 16.455, "b": 4.233, "c": 8.694, "beta": 111.02}, "sites": [["K", "4i", 0.1312, 0, 0.0438], ["Cu", "4i", 0.0863, 0, 0.4147], ["Cu", "4i", 0.3004, 0, 0.5227], ["Cu", "4i", 0.4173, 0, 0.4094], ["Te", "4i", 0.2034, 0, 0.6993], ["Te", "4i", 0.4782, 0, 0.7513]], "relaxed_in": "r²SCAN", "starting_structure": "a measured one from the Crystallography Open Database"}, "ground_state": {"method": "r²SCAN", "program": "dft", "energy_above_hull_meV_per_atom": 20, "magnetic_order": "none"}, "notes_on_the_results": {"notes": ["Without the coupling, neither edge is a threefold level that lies clear of the other bands, so no split-off energy is given."]}, "run_times": {"this_property": ["r²SCAN+SOC single point with band energies (12 atoms, 60 k-points, with a search for the band edges over many further k-points): 22 s on 16 vCPUs (AMD EPYC)."]}}